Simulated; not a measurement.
{"formula": "Cu6AlSn", "space_group": "P-6m2", "property": "electric field gradients and quadrupole couplings", "method": {"name": "r²SCAN", "program": "dft", "known_error": "In our tests on 74 crystals, 83 quadrupole couplings of various elements lay typically 10% from the measured ones, and within 25% four times in five, though small ones can be far off."}, "notes": ["Spin–orbit coupling is left out, which can move the gradients at and beside Sn. In our tests it moved some heavy elements' by next to nothing, and Bi's in Bi₂Se₃ by over half.", "The remaining notes are on the crystal's structure and ground state.", "r²SCAN puts grey tin, the reference for Sn, about 0.1 eV per atom too far below white tin, the metal (against the real difference in Mehl et al., arXiv:2010.07168). So a metal's formation energy can be about 0.1 eV too high for each Sn atom, as our fit to measured intermetallics also finds, with a wide scatter. That changes its energy above the hull only where elemental Sn is a competing phase."], "caution": "Some of these results are doubtful; see the notes after them.", "structure": {"cell": {"a": 5.338, "c": 4.235}, "sites": [["Cu", "3j", 0.5096, 0.4904, 0], ["Cu", "3k", 0.833, 0.167, 0.5], ["Al", "1a", 0, 0, 0], ["Sn", "1d", "1/3", "2/3", 0.5]], "relaxed_in": "r²SCAN", "starting_structure": "a calculated one from the Alexandria database"}, "values": {"sites": null}, "ground_state": {"method": "r²SCAN", "program": "dft", "energy_above_hull_meV_per_atom": 45, "magnetic_order": "none"}, "notes_on_the_results": {"notes": ["The gradients are for atoms at rest. Vzz is the tensor's principal value of largest size, in 10²¹ V/m², and η its asymmetry. C_Q is the size of eQVzz/h, for ⁶³Cu, which has spin 3/2 and Q = −220 mb (Stone, IAEA, INDC(NDS)-0833, 2021). A site's number counts its element's sites in the structure's order. None is given as a value, since a gradient at Cu didn't settle.", "The gradient at Cu1 didn't settle, since its Vzz of about −0.29 changes by 0.08 on a coarser mesh of k-points.", "At Cu2, Vzz = +1.73 at right angles to c (towards a neighbouring Sn) and η = 0.22, so ⁶³Cu has C_Q = 9.19 MHz and its NQR line at 4.63 MHz.", "By Löwdin's projections, Cu2's d orbitals hold 9.76 electrons, and dxy + dx²−y² − (dxz + dyz)/2 − dz² is +0.02, with z along the axis of Vzz. These counts move charge from anions to cations, so they compare only between sites with like neighbours, and to about 0.03 electron. A positive imbalance makes Vzz more positive, but uneven p orbitals, which aren't counted, often outweigh it.", "Vzz at other sites: Al −0.25, Sn −0.73. Vzz at Sn is unsure, since it changes much with the k-points.", "At another element's site that isn't called unsure, a coarser mesh of k-points may change the gradient by up to a quarter, or by 0.04 × 10²¹ V/m² where it is small.", "The remaining notes are on the crystal's structure and ground state.", "The crystal's relaxation began in space group Amm2 with 8 atoms in the primitive cell, and ended within 0.03 Å of the higher symmetry of space group P-6m2."]}, "run_times": {"this_property": ["r²SCAN single point with electric field gradients, 2 runs (8 atoms): 32 s (1,872 k-points) and 58 s (4,096 k-points) on 16 vCPUs.", "r²SCAN single point (8 atoms, 864 k-points): 88 s on 4 vCPUs (Intel Xeon).", "Together these used 30 vCPU-minutes."]}}